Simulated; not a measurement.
{"formula": "La3Pd2Sn4", "space_group": "C2/m", "property": "relaxed structure and formation energy", "method": {"name": "r²SCAN", "program": "dft", "known_error": "On alloys and other crystals with few anions or none in our tests, it missed measured formation enthalpies by 0.05 eV per atom and volumes by 1.5% on average. Its competing phases and elements may have used any of our builds. Put on one zero, their energies agreed within 0.13 meV per atom in nine of ten, but about one magnetic run in fifty ended in another state."}, "notes": ["The values with spin–orbit coupling rest on a further run, with no atom moved. All the others leave it out.", "The hull is built from a list of measured and predicted phases of these elements, in the same method. Most of those were relaxed by a learned potential and then loosely by DFT, which in a few left the potential's cell as it was.", "In our tests the cohesive energies of 22 transition metals missed by 0.4 eV per atom on average, and a compound carries its elements' errors in proportion.", "The states at the Fermi level are averaged over about 0.1 eV.", "A label such as La1 counts that element's sites, in the structure's order.", "The formation energy is relative to double hcp La, fcc Pd (ferromagnetic in r²SCAN, unlike the real metal; the moments lower that metal by about 10 meV per Pd atom) and grey Sn.", "r²SCAN puts grey tin, the reference for Sn, about 0.1 eV per atom too far below white tin, the metal (against the real difference in Mehl et al., arXiv:2010.07168). So a metal's formation energy can be about 0.1 eV too high for each Sn atom, as our fit to measured intermetallics also finds, with a wide scatter. That changes its energy above the hull only where elemental Sn is a competing phase."], "values": {"formation_energy_eV_per_atom": -0.898, "energy_above_hull_meV_per_atom": 19, "cohesive_energy_eV_per_atom": 4.57, "band_gap_eV": 0.0, "states_at_fermi_level_per_eV_per_atom": 0.52, "unenhanced_sommerfeld_coefficient_mJ_per_K2_per_mol_of_atoms": 1.22, "density_g_per_cm3": 7.43, "volume_Å3_per_atom": 27.42, "magnetic_order": "none", "formation_energy_with_spin_orbit_eV_per_atom": -0.9, "band_gap_with_spin_orbit_eV": 0.0, "states_at_fermi_level_with_spin_orbit_per_eV_per_atom": 0.52, "dimensions_of_bonding": 3, "is_polar": false, "nearest_neighbours_Å": {"Pd–Sn": 2.61, "La–Pd": 3.27, "La–Sn": 3.39}, "neighbours": {"La1": "8 Sn (2 at 3.39, 2 at 3.49 and 4 at 3.53 Å) and 4 Pd at 3.43 Å", "La2": "4 Pd (1 at 3.27, 1 at 3.37 and 2 at 3.66 Å) and 8 Sn at 3.39 to 3.72 Å", "Pd": "3 Sn (1 at 2.61 and 2 at 2.62 Å) and 6 La at 3.27 to 3.66 Å", "Sn1": "2 Pd at 2.62 Å, 1 Sn at 2.85 Å and 6 La at 3.39 to 3.51 Å", "Sn2": "1 Pd at 2.61 Å, 2 Sn at 2.88 Å and 6 La at 3.39 to 3.72 Å"}, "lowest_mixture_of_other_formulas": [{"formula": "La4Pd2Sn5", "space_group": "C2/m", "share_of_atoms": 0.698, "formation_energy_eV_per_atom": -0.923, "structure_is_by_analogy": true}, {"formula": "La3Pd4Sn6", "space_group": "Pnma", "share_of_atoms": 0.206, "formation_energy_eV_per_atom": -0.867, "structure_is_from": "the Materials Project"}, {"formula": "LaPdSn", "space_group": "P-62m", "share_of_atoms": 0.095, "formation_energy_eV_per_atom": -0.985, "structure_is_from": "the Materials Project"}], "energy_above_that_mixture_meV_per_atom": 19}, "structure": {"cell": {"a": 11.914, "b": 4.702, "c": 9.068, "beta": 103.67}, "sites": [["La", "2a", 0, 0, 0], ["La", "4i", 0.3394, 0, 0.3424], ["Pd", "4i", 0.4024, 0, 0.7248], ["Sn", "4i", 0.0629, 0, 0.3843], ["Sn", "4i", 0.2723, 0, 0.9199]], "relaxed_in": "r²SCAN", "before_relaxation": {"source": "a calculated one from the Alexandria database", "space_group": "C2/m", "cell": {"a": 11.814, "b": 4.76, "c": 9.068, "beta": 105.61}, "sites": [["La", "2a", 0, 0, 0], ["La", "4i", 0.3372, 0, 0.3439], ["Pd", "4i", 0.4047, 0, 0.7268], ["Sn", "4i", 0.0616, 0, 0.384], ["Sn", "4i", 0.2716, 0, 0.9203]]}}, "notes_on_the_results": {"notes": ["DFT reaches this structure both by itself and after a learned potential has taken the relaxation's first steps. No distortion of lower symmetry was looked for, except any that an order of spins or orbitals brings, so the crystal may be unstable against one.", "Another structure of this formula, one from Alexandria in space group C2/m too, lies 4 meV per atom below the crystal, which counts as a tie, and its volume is about 3% smaller.", "No lower state came from starting with parallel or opposed spins."]}, "run_times": {"relaxation_and_ground_state": ["The learned potential PET-MAD, first guess at the structure, which DFT may not use (9 atoms): 11 s on 4 vCPUs (Intel Xeon).", "r²SCAN single point, 5 runs (9 atoms): from 10 s (192 k-points, light settings) to 19 s (50 k-points, spin-polarised) on 4 vCPUs (AMD EPYC), summing to 76 s.", "r²SCAN single point, 9 runs: from 9 s (9 atoms, 162 k-points, spin-polarised, light settings) to 29 s (18 atoms, 96 k-points, spin-polarised, light settings) on 16 vCPUs (AMD EPYC), summing to 2.4 min.", "r²SCAN relaxation, 3 runs (9 atoms): from 10 s (72 k-points, 6 steps) to 23 s (180 k-points, 7 steps) on 16 vCPUs (AMD EPYC), summing to 54 s.", "r²SCAN single point with band energies (9 atoms, 200 k-points, bands at 236 k-points): 20 s on 16 vCPUs (AMD EPYC).", "r²SCAN single point with density of states (9 atoms, 100 k-points, 800-point k-mesh for the density of states): 12 s on 16 vCPUs (AMD EPYC).", "r²SCAN+SOC single point with density of states (9 atoms, 100 k-points, 800-point k-mesh for the density of states): 50 s on 16 vCPUs (AMD EPYC).", "Together these used 80 vCPU-minutes."]}}